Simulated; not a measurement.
{"formula": "Cr7(PO4)6", "space_group": "P-1", "property": "relaxed structure and formation energy", "method": {"name": "r²SCAN+U (U = 1 eV on Cr)", "program": "dft", "known_error": "On oxides and halides with a U in our tests, it missed measured formation enthalpies by 0.03 eV per atom and volumes by 1% on average. Its competing phases and elements may have used any of our builds. Put on one zero, their energies agreed within 0.13 meV per atom in nine of ten, but about one magnetic run in fifty ended in another state."}, "notes": ["A learned potential took the relaxation's first steps, and DFT finished it. No distortion of lower symmetry was looked for, except any that an order of spins or orbitals brings, so the crystal may be unstable against one.", "The hull is built from a list of measured and predicted phases of these elements, in the same method. Most of those were relaxed by a learned potential and then loosely by DFT, which in a few left the potential's cell as it was.", "The energies of the metals with a U, and of O₂, F₂ and Cl₂, each have a shift that is fitted to measured formation enthalpies.", "A label such as Cr1 counts that element's sites, in the structure's order.", "The formation energy is relative to Cr's fitted energy, black P (measured enthalpies usually start from red P or else from white P, which lies higher) and O₂'s fitted energy.", "Our list of phases has no other structure of this formula, so none was compared.", "Its gap is called direct or indirect in the zone of the magnetic cell, which is twice as large as the crystal's primitive cell and folds its bands.", "In our tests on oxides, the gap in r²SCAN with a U missed measured ones by 0.5 eV on average, and was about as often too wide as too narrow.", "r²SCAN+U can choose the wrong magnetic order, or give one to a crystal that really has none."], "caution": "Some of these results are doubtful; see the notes after them.", "structure": {"cell": {"a": 6.26, "b": 8.012, "c": 9.352, "alpha": 107.48, "beta": 107.96, "gamma": 100.75}, "sites": [["Cr", "1a", 0, 0, 0], ["Cr", "2i", 0.0472, 0.7094, 0.5259], ["Cr", "2i", 0.3024, 0.8322, 0.3209], ["Cr", "2i", 0.3781, 0.462, 0.1071], ["P", "2i", 0.0985, 0.5995, 0.8355], ["P", "2i", 0.2214, 0.1467, 0.7585], ["P", "2i", 0.3947, 0.243, 0.3627], ["O", "2i", 0.0052, 0.1788, 0.6427], ["O", "2i", 0.0785, 0.5487, 0.6561], ["O", "2i", 0.1151, 0.5275, 0.1596], ["O", "2i", 0.1272, 0.7975, 0.9168], ["O", "2i", 0.2039, 0.9466, 0.7014], ["O", "2i", 0.2198, 0.2126, 0.9312], ["O", "2i", 0.2515, 0.3008, 0.462], ["O", "2i", 0.2752, 0.0399, 0.241], ["O", "2i", 0.3193, 0.5474, 0.9215], ["O", "2i", 0.3609, 0.7341, 0.5084], ["O", "2i", 0.4371, 0.3613, 0.2692], ["O", "2i", 0.451, 0.2596, 0.7563]], "relaxed_in": "r²SCAN+U (U = 1 eV on Cr)", "before_relaxation": {"source": "a calculated one from the Materials Project", "space_group": "P-1", "cell": {"a": 6.363, "b": 8.162, "c": 9.461, "alpha": 106.87, "beta": 108.53, "gamma": 100.6}, "sites": [["Cr", "1a", 0, 0, 0], ["Cr", "2i", 0.048, 0.7139, 0.5262], ["Cr", "2i", 0.2832, 0.8224, 0.2959], ["Cr", "2i", 0.381, 0.4603, 0.1097], ["P", "2i", 0.0956, 0.5971, 0.8343], ["P", "2i", 0.2265, 0.1471, 0.7637], ["P", "2i", 0.3956, 0.2417, 0.3646], ["O", "2i", 0.0111, 0.1826, 0.6507], ["O", "2i", 0.0721, 0.5483, 0.6553], ["O", "2i", 0.1172, 0.5281, 0.1607], ["O", "2i", 0.1246, 0.7913, 0.9183], ["O", "2i", 0.2048, 0.9491, 0.7053], ["O", "2i", 0.2272, 0.21, 0.9364], ["O", "2i", 0.253, 0.2917, 0.4642], ["O", "2i", 0.2718, 0.046, 0.2348], ["O", "2i", 0.3147, 0.5421, 0.9186], ["O", "2i", 0.3648, 0.7493, 0.5114], ["O", "2i", 0.4438, 0.3695, 0.2807], ["O", "2i", 0.4547, 0.2586, 0.7634]]}}, "values": {"formation_energy_eV_per_atom": -2.41, "energy_above_hull_meV_per_atom": 9, "band_gap_eV": 0.67, "gap_is_direct": false, "least_direct_gap_eV": 0.69, "density_g_per_cm3": 3.83, "volume_Å3_per_atom": 10.94, "magnetic_order": "antiferromagnetic", "kind_of_order_is_decided_in_this_method": true, "net_moment_μB_per_formula_unit": 0.0, "dimensions_of_bonding": 3, "is_polar": false, "nearest_neighbours_Å": {"P–O": 1.49, "Cr–O": 1.89}, "neighbours": {"Cr1": "6 O (2 at 1.99, 2 at 2.26 and 2 at 2.35 Å, the nearest two 180° apart) [CrO₆ octahedron, uneven bonds, angles 81 to 99°]", "Cr2 and Cr4": "6 O at 1.89 to 2.08 Å [CrO₆ octahedron, angles 79 to 103°]", "Cr3": "5 O at 2.03 to 2.29 Å", "P1, P2 and P3": "4 O at 1.49 to 1.57 Å", "O1, O2, O8, O10 and O12": "1 P at 1.55 to 1.57 Å and 2 Cr at 2.00 to 2.26 Å", "O3 and O6": "1 P at 1.54 to 1.55 Å and 2 Cr (1 at 1.97 to 1.99 and 1 at 2.29 to 2.35 Å)", "O4, O5, O7 and O11": "1 P at 1.49 to 1.51 Å and 1 Cr at 1.89 to 1.99 Å (P–O–Cr 146 to 160°)", "O9": "1 P at 1.57 Å and 2 Cr at 2.00 and 2.01 Å"}, "shortest_distances_of_other_pairs_Å": {"Cr–Cr": 3.0}, "lowest_mixture_of_other_formulas": [{"formula": "CrPO4", "space_group": "Imma", "share_of_atoms": 0.876, "formation_energy_eV_per_atom": -2.47, "structure_is_from": "the Materials Project"}, {"formula": "Cr2O3", "space_group": "R-3c", "share_of_atoms": 0.108, "formation_energy_eV_per_atom": -2.375, "structure_is_from": "the Materials Project"}, {"formula": "P", "share_of_atoms": 0.016}], "energy_above_that_mixture_meV_per_atom": 9}, "notes_on_the_results": {"notes": ["Through its 5 to 6 O, each Cr shares edges with 0 to 2 Cr, and corners with 0 to 4 Cr (Cr–O–Cr 114 to 123°) and 5 to 6 P. Through their 4 O, P1 and P2 each share corners with 7 Cr. Through its 4 O, P3 shares corners with 6 Cr.", "The relaxed crystal is itself among the listed phases, one from the Materials Project, and the Materials Project or the COD lists a sample in its space group.", "Occupations of the d shells' natural orbitals, out of 1 for each spin, with U = 1 eV on Cr: Cr1, majority 0.99, 0.98 × 2, 0.97, 0.18 and minority 0.13, 0.07, 0.04 × 2, 0.02; Cr2, majority 0.98 × 3, 0.29, 0.26 and minority 0.23, 0.21, 0.10, 0.08, 0.07; Cr3, majority 0.99 × 2, 0.98, 0.93, 0.21 and minority 0.15, 0.07, 0.06, 0.04 × 2; Cr4, majority 0.98 × 3, 0.28, 0.27 and minority 0.22, 0.21, 0.10, 0.08 × 2.", "The electrons with a U may settle in several states, and this is the lowest that a search found in this cell."]}, "run_times": {"relaxation_and_ground_state": ["The learned potential PET-OMat, first guess at the structure, which DFT may not use (37 atoms): 11 s on 4 vCPUs (Intel Xeon).", "r²SCAN+U single point, 62 runs (spin-polarised): from 12 s (74 atoms, 6 k-points, light settings) to 4.0 min (74 atoms, 48 k-points) on 16 vCPUs (AMD EPYC), summing to 46 min.", "r²SCAN+U search for the lowest filling of the orbitals (37 atoms, 8 k-points, spin-polarised, light settings): 1.9 min on 4 vCPUs (AMD EPYC).", "r²SCAN+U search for the lowest filling of the orbitals (74 atoms, 4 k-points, spin-polarised, light settings): 27 s on 16 vCPUs (AMD EPYC).", "r²SCAN+U relaxation, 3 runs (spin-polarised, 8 steps): from 75 s to 2.6 min (both of those: 37 atoms, 60 k-points) on 16 vCPUs (AMD EPYC), summing to 6.0 min.", "r²SCAN+U single point with band energies, 2 runs (74 atoms, 48 k-points, spin-polarised): 3.2 min (bands at 47 k-points) and 4.9 min (bands at 131 k-points) on 16 vCPUs (AMD EPYC).", "Together these used 16 vCPU-hours."]}}